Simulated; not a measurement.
{"formula": "Cs5P5Se12", "space_group": "P-4", "property": "relaxed structure and ground state", "method": {"name": "optB86b-vdW", "program": "VASP 6.6.1", "in_general": "The crystal is relaxed with density functional theory in VASP, a plane-wave PAW code, using optB86b-vdW, a nonlocal van der Waals functional, with spin. DFT starts from a learned potential's guess (PET-MAD or PET-OMat) where that lies near the starting structure, and from the starting structure too where the guess goes far. A few collinear magnetic orders are tried wherever a moment survives, and the relaxation keeps the starting symmetry unless such an order lowers it. All this is at 0 K, for perfectly ordered crystals, without zero-point energy, spin–orbit coupling or a Hubbard U. VASP gives the energies, forces and stresses, and our own optimiser moves the atoms and the cell, with the stress corrected for the finite cutoff."}, "structure": {"cell": {"a": 13.792, "c": 7.539}, "sites": [["Cs", "2e", 0, 0, 0.2482], ["Cs", "4h", 0.0285, 0.3231, 0.2542], ["Cs", "4h", 0.3207, 0.3454, 0.7332], ["P", "2g", 0, 0.5, 0.7527], ["P", "4h", 0.1158, 0.7456, 0.7475], ["P", "4h", 0.2038, 0.6053, 0.7365], ["Se", "4h", 0.0357, 0.3128, 0.7497], ["Se", "4h", 0.1323, 0.5196, 0.9639], ["Se", "4h", 0.1534, 0.8246, 0.5046], ["Se", "4h", 0.1554, 0.8192, 0.9944], ["Se", "4h", 0.1598, 0.5289, 0.4935], ["Se", "4h", 0.3567, 0.6274, 0.7768]], "relaxed_in": "optB86b-vdW", "starting_structure": "a measured one from the Crystallography Open Database", "before_relaxation": {"space_group": "P-4", "cell": {"a": 13.968, "c": 7.546}, "sites": [["Cs", "2e", 0, 0, 0.2477], ["Cs", "4h", 0.0355, 0.324, 0.2544], ["Cs", "4h", 0.3124, 0.3453, 0.7288], ["P", "2g", 0, 0.5, 0.754], ["P", "4h", 0.1125, 0.7436, 0.7463], ["P", "4h", 0.1994, 0.6076, 0.7322], ["Se", "4h", 0.0355, 0.3129, 0.7479], ["Se", "4h", 0.1275, 0.5222, 0.9526], ["Se", "4h", 0.1473, 0.822, 0.5089], ["Se", "4h", 0.1492, 0.8144, 0.991], ["Se", "4h", 0.1651, 0.5356, 0.4867], ["Se", "4h", 0.3466, 0.6302, 0.7868]]}}, "values": {"volume_Å3_per_atom": 32.59, "density_g_per_cm3": 4.09, "formation_energy_eV_per_atom": -0.634, "band_gap_eV": 1.28, "least_direct_gap_eV": 1.41, "magnetic_order": "none"}, "measured": ["Measured at 292 K: a = 13.968 Å and c = 7.546 Å (Chung et al., Chemical Communications, 2007; COD 7102351). The relaxed volume is 2.6% smaller. In the measured cell, the relaxed fractional coordinates put every atom within 0.17 Å of its measured place."], "notes_on_the_results": {"notes": ["Relaxed Cs₅P₅Se₁₂: space group P-4, 44 atoms in the primitive cell, 32.59 Å³ per atom, 4.09 g/cm³", "Neighbours: Cs1 has 8 Se at 3.72 to 3.80 Å, 2 Cs at 3.74 and 3.80 Å and 2 P at 3.85 Å [2 more Se at 4.34 Å]. Cs2 has 10 Se at 3.59 to 3.82 Å. Cs3 has 11 Se at 3.71 to 4.48 Å. P1 has 4 Se (2 at 2.44 and 2 at 2.63 Å). P2 has 3 Se (2 at 2.19 and 1 at 2.24 Å), 1 P at 2.29 Å and 1 Cs at 3.85 Å. P3 has 3 Se (1 at 2.15, 1 at 2.20 and 1 at 2.30 Å) and 1 P at 2.29 Å. Se1 has 2 P at 2.24 and 2.63 Å (100° apart) and 3 Cs (1 at 3.74, 1 at 3.81 and 1 at 3.96 Å). Se2 has 2 P at 2.30 and 2.44 Å (84° apart) and 4 Cs at 3.77 to 4.32 Å. Se3 and Se4 have 1 P at 2.19 Å and 5 Cs at 3.59 to 3.85 Å. Se5 has 1 P at 2.20 Å and 4 Cs (1 at 3.71, 1 at 3.76 and 2 at 3.82 Å). Se6 has 1 P at 2.15 Å and 4 Cs (3 at 3.77 to 3.93 and 1 at 4.48 Å).", "Formation energy: −0.634 eV per atom, from bcc Cs (space group Im-3m), black P (space group Cmce; measured enthalpies usually start from red P or else from white P, which lies higher) and trigonal Se (space group P3_121).", "Magnetism: no moments survive from a start with parallel spins.", "Band gap (optB86b-vdW): 1.28 eV, indirect, from Γ to M. The least direct gap is 1.41 eV, at M."]}, "run_times": {"this_calculation": ["The learned potential PET-MAD, first guess at the structure, which DFT may not use (44 atoms): 14 s on 4 vCPUs (AMD EPYC).", "VASP, optB86b-vdW single point, 2 runs (44 atoms): 4.7 min (4 k-points, spin-polarised, light settings) and 6.2 min (16 k-points) on 32 vCPUs.", "The learned potential PET-OMat, finite-difference Hessian to precondition DFT's relaxation (44 atoms): 12 s on 4 vCPUs (AMD EPYC).", "VASP, optB86b-vdW relaxation (44 atoms, 4 k-points, 5 steps): 14 min on 32 vCPUs (AMD EPYC).", "VASP, optB86b-vdW single point with band energies (44 atoms, 8 k-points, bands at 119 k-points): 37 min on 32 vCPUs (AMD EPYC).", "Together these used 33 vCPU-hours."]}}